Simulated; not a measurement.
{"formula": "YPdZnIn", "space_group": "F-43m", "property": "optical response and colour of a metal", "method": {"name": "r²SCAN", "program": "dft", "known_error": "In our tests on 21 metals, its reflectance near 633 nm missed the measured one by 4 percentage points in the median, but by 19 to 28 in copper, TiN and AuAl₂, and in an earlier test by 38 in VN."}, "notes": ["The spectrum is that of independent particles, without local fields or spin–orbit coupling. The free electrons' damping isn't calculated, but taken as 0.1 eV. The transitions between bands are smeared by 0.1 eV, and their lifetimes, which would smooth peaks and dips, are left out.", "A reflectance is a flat surface's at normal incidence, and the colour is that of its mirror reflection in daylight. They and ε are means over polarisations. The film is free-standing and has that mean ε, and the sunlight is AM1.5G. The sphere is far smaller than the wavelength, and a value for a range is a mean over photon energy. The dip is the lowest clear local minimum from 390 to 750 nm, and its place is only rough.", "The lowest plasmon is taken as the first energy at which ε₁ rises through zero with an ε₂ under 2, or under 5 if that zero is sharp. The strongest peak of energy loss can lie far higher. Over 8 eV ε₁ often grazes zero, so the plasmon can be many eV wide, and another zero could have counted. Its energy hasn't been tested against measurement."], "values": {"unscreened_plasma_energy_of_free_electrons_eV": 5.03, "lowest_plasmon_eV": 12.79, "interband_onset_eV": null, "reflectance_percent": {"450 nm": 37, "550 nm": 59, "633 nm": 70, "650 nm": 71}, "permittivity_at_633_nm": {"ε1": -13, "ε2": 15}, "dip_in_reflectance": {"wavelength_nm": 440, "reflectance_percent": 37}, "interband_ε2": {"0.5 eV": 17, "0.75 eV": 17, "1 eV": 30, "1.25 eV": 34, "1.5 eV": 38, "2 eV": 14, "3 eV": 10, "5 eV": 10}, "plasmonic_quality_−ε1/ε2_at_633_nm": 0.88, "colour_CIELAB": {"L*": 81, "a*": 5, "b*": 23, "C*": 23}, "sunlight_absorbed_by_an_opaque_piece_percent": 40, "daylight_through_a_10_nm_film_percent": 39, "absorption_of_a_small_sphere_in_water_um2_per_um3": {"400 to 700 nm": 22, "700 to 1350 nm": 3.9}, "mean_interband_ε2_from_800_to_2500_nm": 28}, "structure": {"cell": {"a": 6.766}, "sites": [["Y", "4a", 0, 0, 0], ["Pd", "4c", 0.25, 0.25, 0.25], ["Zn", "4d", 0.75, 0.75, 0.75], ["In", "4b", 0.5, 0.5, 0.5]], "relaxed_in": "r²SCAN", "starting_structure": "a calculated one from the Alexandria database"}, "ground_state": {"method": "r²SCAN", "program": "dft", "energy_above_hull_meV_per_atom": 78, "magnetic_order": "none"}, "notes_on_the_results": {"notes": ["The mean ε₁ first rises through zero at 0.83 eV, but with an ε₂ of 25 that is too damped to count as a plasmon. The lowest zero that is sharp, or has little loss, is the plasmon at 12.79 eV.", "Up to 8 eV, the mean ε₂ of the transitions between bands has local peaks of 38 at 1.5 eV and 12 at 4.4 eV. It is already over 1 at 0.3 eV, the lowest energy that is looked at, so no onset is given. A clear window, in which it stays under 1 just above the plasmon, is looked for only where the plasmon lies under 5 eV.", "Between 0.5 and 5 eV, a small sphere of it in water absorbs with its most prominent peak at 2.44 eV, where its cross-section for each volume is 34 μm² per μm³ and ε is −2.4 + 7.6i. By 5 eV that cross-section has risen further, to 50. The sphere's plasmon needs ε₁ near −3.5 and a small ε₂."]}, "run_times": {"this_property": ["r²SCAN single point with independent-particle optics (4 atoms, 9×9×9 k-mesh, 62 bands, k·p interpolation between the k-points): 32 s on 4 vCPUs (AMD EPYC)."]}}